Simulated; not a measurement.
{"formula": "Fe", "space_group": "P6_3/mmc", "property": "plasma frequency and Fermi velocity", "method": {"name": "r²SCAN", "program": "The DFT code and BoltzTraP2 26.3.1", "known_error": "In our tests on 28 metals, its plasma frequencies missed the measured ones by 13% in the median and were mostly too high, most of all in the magnets Fe and FeSn, at 1.7 and 2.6 times the measured."}, "notes": ["BoltzTraP2 interpolated the bands from 325 irreducible k-points. The sums over the Fermi surface are at 300 K, without spin–orbit coupling. The plasma frequency is Drude's, unscreened. All electrons are taken to have one mean free path λ, which isn't calculated. Correlations that make electrons heavier are left out.", "These are the figures of the magnetic order that is given, and can change much with that order.", "The remaining notes are on the crystal's structure and ground state.", "A crystal with this formula and space group has been made, but this one began from another, predicted structure, and needn't have the same arrangement of atoms.", "r²SCAN can give a metal moments that are too large, or that the real one lacks, and can choose the wrong order."], "caution": "The crystal's structure or ground state is in some doubt; see the notes after the results.", "values": {"plasma_frequency_eV": 6.75, "rms_fermi_velocity_1e5_m_per_s": 5.49, "resistivity_times_mean_free_path_1e-16_ohm_m2": 8.14, "lowest_plasma_frequency_eV": 6.61, "highest_plasma_frequency_eV": 6.82, "resistivity_times_mean_free_path_along_best_axis_1e-16_ohm_m2": 7.51, "resistivity_times_mean_free_path_along_worst_axis_1e-16_ohm_m2": 9.77, "spin_polarisation_of_current_percent": 71}, "measured": ["Measured on Fe (Im-3m): plasma energy 4.09 eV (by Drude fit to optical constants).", "Measured on Fe (Im-3m): plasma energy 4.09 eV (Drude fit by eye to infrared optical constants)."], "structure": {"cell": {"a": 2.564, "c": 8.562}, "sites": [["Fe", "2a", 0, 0, 0], ["Fe", "2c", "1/3", "2/3", 0.25]], "relaxed_in": "r²SCAN", "starting_structure": "a calculated one from the Alexandria database"}, "ground_state": {"method": "r²SCAN", "program": "dft", "energy_above_hull_meV_per_atom": 131, "magnetic_order": "ferromagnetic"}, "notes_on_the_results": {"notes": ["The plasma frequency is 6.82 eV in the ab plane and 6.61 along c, with a root mean square of 6.75.", "The resistivity times λ is 7.51 × 10⁻¹⁶ Ω m² in the ab plane and 9.77 along c, with a harmonic mean of 8.14.", "The mean plasma frequency is 6.23 eV for the majority spin and 2.59 eV for the minority spin, which add in squares. In these sums the two spins have 0.14 and 0.57 states per eV and atom, with root-mean-square velocities of 11.6 and 2.35 × 10⁵ m/s. With one relaxation time, the current's spin polarisation is 71%, in favour of the majority spin.", "The remaining notes are on the crystal's structure and ground state.", "Another structure of this formula, a measured one (COD 9006587) in space group Im-3m, lies 131 meV per atom below the crystal."]}, "run_times": {"this_property": ["r²SCAN single point with band energies (4 atoms, 5,408 k-points, bands at 148 k-points, spin-polarised): 31 s on 4 vCPUs (AMD EPYC).", "r²SCAN single point with band energies, 2 runs (4 atoms, 5,408 k-points, spin-polarised): 10 s (bands at 325 k-points) and 12 s (bands at 320 k-points) on 16 vCPUs (AMD EPYC).", "BoltzTraP2, band interpolation and Boltzmann transport, 2 runs (4 atoms, 14 bands): 22 s (148 irreducible k-points) and 24 s (325 irreducible k-points) on 4 vCPUs (AMD EPYC).", "Together these used 11 vCPU-minutes."]}}